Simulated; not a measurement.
{"formula": "MnFeO4", "space_group": "P2/c", "property": "Bader charges", "method": {"name": "r²SCAN+U (U = 1.7 eV on Mn and 2.5 eV on Fe), with Bader's analysis of the density", "program": "our DFT code", "known_error": "In our tests on over 100 crystals, our DFT code's and VASP's mean charges of an element differed by 0.01 e in the median, and by about 0.3 e at most, in perchlorates, where our DFT code's match a calculation with all the electrons."}, "notes": ["A Bader charge is not an oxidation state: in a salt it's usually smaller, and in an alloy it also counts how the atoms share the space.", "Our own script averages the atoms' charges, and gives any maximum of the density on a bond between two like atoms of a non-metal or metalloid to those atoms.", "Electrons between the atoms, as in an electride, count as an atom's unless the density has a maximum there.", "The remaining notes are on the crystal's structure and ground state.", "r²SCAN+U can choose the wrong magnetic order, or give one to a crystal that really has none."], "caution": "The crystal's structure or ground state is in some doubt; see the notes after the results.", "structure": {"cell": {"a": 4.4, "b": 5.386, "c": 4.824, "beta": 91.2}, "sites": [["Mn", "2e", 0, 0.1471, 0.25], ["Fe", "2f", 0.5, 0.6581, 0.25], ["O", "4g", 0.2288, 0.1101, 0.9255], ["O", "4g", 0.2664, 0.382, 0.4199]], "relaxed_in": "r²SCAN+U (U = 1.7 eV on Mn and 2.5 eV on Fe)", "starting_structure": "a calculated one from the Alexandria database"}, "values": {"mean_charges_e": {"Mn": 2.04, "Fe": 2.02, "O": -1.01}, "mean_basin_volumes_Å3": {"Mn": 6.7, "Fe": 6.9, "O": 10.9}}, "ground_state": {"method": "r²SCAN+U", "program": "our DFT code", "energy_above_hull_meV_per_atom": 125, "magnetic_order": "ferromagnetic"}, "notes_on_the_results": {"notes": ["The remaining notes are on the crystal's structure and ground state.", "The crystal comes out as a metal with its U, which suits insulators: a U favours moments, and an order of charges or orbitals that would open a gap can be missed."]}, "run_times": {"this_property": ["Our DFT code, r²SCAN+U single point with Bader charges (12 atoms, 770 k-points, spin-polarised): 49 s on 16 vCPUs (AMD EPYC)."]}}